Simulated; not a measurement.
{"formula": "Fe6BP", "space_group": "C2", "property": "orbital make-up of the electronic states", "method": {"name": "r²SCAN, with Löwdin's projections of the states", "program": "our DFT code", "known_error": "In our tests on 61 crystals, our DFT code and VASP agreed within 0.05 eV on a centre and 1 point on a share nine times in ten, but another choice of orbitals often changes a share by 10 to 60% of itself, and typically moves a centre by 0.1 eV, or by 0.3 for an early metal's d and 0.7 for a metal's p."}, "notes": ["Our DFT code projects the states on free atoms' orbitals, made orthogonal by Löwdin's method, and our own script averages over energy, so counts and shares are approximate.", "A shell's centre is the mean energy of the middle 80% of its filled states, over all its element's atoms, and its marks are the means around their 10% and 90% points. Its count includes its share of the bonds, so a formally empty shell has one too.", "Energies are from the Fermi level, and states are counted down to −12 eV, or −17 for B 2p and P 3p. A shell may have gaps between its marks, so its centre is a mean and needn't be a level. Weight in a distant band can pull a mark far out, and the centre too.", "Densities of states are of both spins, and are converged to about 5%, except beside narrow peaks and in dips. Those at the Fermi level are averaged over about 0.1 eV, so beside a steep edge they take in its tail.", "The rest of the states lies in shells that aren't named, such as most elements' outer s, or in no orbital, as between the atoms. Most metals' empty p shells aren't projected on, so their neighbours' counts and shares take in part of that weight.", "The remaining notes are on the crystal's structure and ground state.", "r²SCAN puts the magnetic metals Cr, Fe and Co too low in energy beside many of their compounds, so one that has been made can seem unstable, most of all where that element is among its competing phases.", "r²SCAN can give a metal moments that are too large, or that the real one lacks, and can choose the wrong order."], "structure": {"cell": {"a": 12.445, "b": 4.327, "c": 8.534, "beta": 132}, "sites": [["Fe", "4c", 0.0229, 0, 0.3802], ["Fe", "4c", 0.082, 0.2512, 0.97], ["Fe", "4c", 0.0955, 0.763, 0.1858], ["Fe", "4c", 0.1345, 0.4933, 0.6509], ["Fe", "4c", 0.1707, 0.7536, 0.9507], ["Fe", "4c", 0.2049, 0.259, 0.3995], ["B", "4c", 0.027, 0.5106, 0.3227], ["P", "4c", 0.2112, 0.9972, 0.7421]], "relaxed_in": "r²SCAN", "starting_structure": "a calculated one from the Materials Project"}, "values": {"filled_shells": {"Fe 3d": {"electrons_per_atom": 6.8, "centre_eV": -2.82, "lower_mark_eV": -5.1, "upper_mark_eV": -0.9}, "B 2p": {"electrons_per_atom": 2.9, "centre_eV": -4.36, "lower_mark_eV": -6.9, "upper_mark_eV": -1.7}, "P 3p": {"electrons_per_atom": 3.9, "centre_eV": -5.87, "lower_mark_eV": -7.6, "upper_mark_eV": -2.2}}, "states_at_the_fermi_level_per_eV_per_atom": 0.53, "mean_states_per_eV_per_atom_in_ranges_from_the_fermi_level": {"−1.5 to 0 eV": 0.7, "−0.3 to 0 eV": 0.63, "0 to 0.3 eV": 0.46, "0 to 1.5 eV": 0.7}, "shares_at_the_fermi_level_percent": {"Fe 3d": 83, "P 3p": 5, "B 2p": 3, "the rest": 9}, "states_at_the_fermi_level_per_eV_per_atom_of_its_element": {"Fe 3d": 0.59, "B 2p": 0.15, "P 3p": 0.2}}, "ground_state": {"method": "r²SCAN", "program": "our DFT code", "energy_above_hull_meV_per_atom": 21, "magnetic_order": "ferromagnetic"}, "notes_on_the_results": {"notes": ["Within 1.5 eV of the Fermi level the density of states, per eV and atom and averaged over about 0.1 eV, is highest (1.22) at the lower end of that range. Within 1.5 eV of the Fermi level it is lowest (0.47) at +0.25 eV."]}, "run_times": {"this_property": ["Our DFT code, r²SCAN single point with density of states (16 atoms, 9×9×9 k-mesh, 17×17×17 k-mesh for the density of states, spin-polarised): 12 min on 16 vCPUs (AMD EPYC)."]}}